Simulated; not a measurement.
{"molecule": "CuCl(CO)", "what": "The cross section and rate for the ionisation of carbonylchlorocopper by electrons, with its polarisability, in the gas", "formula": "CClCuO", "ligands": {"CO": "carbonyl"}, "about": "Each species is calculated as one molecule in vacuum, in its lowest form found. Molecules are chosen to fill series, and some have never been made.", "series": ["The ions of MCl(CO), in the gas", "The ions of Cu(CO)X, in the gas", "The ions of CuClL (L neutral), in the gas"], "method": {"structure": "The lowest form found of the neutral, a singlet, from starts that the learned potential OrbMol-v2 proposed. It was relaxed in ωB97X-D3(BJ), in PySCF.", "cross_section": "The binary-encounter-Bethe (BEB) model of Kim and Rudd (Phys. Rev. A 50, 3954), a formula with no fitted constant, on the binding and kinetic energies of Hartree–Fock orbitals from PySCF 2.15.1. Those are in def2-TZVP. The level with the largest share (90%) of the orbital that ωB97X-D3(BJ)'s ion lacks is moved to ωB97M-V's vertical ionisation energy, as is any that lies above that, and the others keep Hartree–Fock's energies, which are often too deep. The rates depend strongly on those levels, so they're rougher than the peak. It's the total over all the ions that a collision gives, but leaves out excitation followed by autoionisation. Orbitals of like energies are listed together. Atoms beyond Ne have that basis uncontracted, and SBKJC core potentials, after Huo and Kim (Chem. Phys. Lett. 319, 576). Ionisation from those cores is left out.", "on_G₀W₀'s_levels": "The same sum, on ωB97X-D3(BJ)'s orbitals in that basis, with their binding energies from PySCF's G₀W₀ (density-fitted, by analytic continuation), and with no level moved. Each estimates a band of the photoelectron spectrum, without spin–orbit coupling, though beyond about 20 eV a real band often breaks up into satellites. Levels that DFT puts deeper than 40 eV only keep DFT's energies, and are marked so. A level's make-up is Löwdin's, in the free atoms' orbitals.", "dipole_and_polarisability": "ωB97M-V without its VV10 term, in PySCF, with all electrons in x2c-TZVPPall and diffuse functions. The polarisability is the electronic part alone, from the dipole in small static fields."}, "checks_against_measurements": ["On 1 measured peak cross section of a transition metal's compound, BEB on Hartree–Fock's levels is off by 0.30 Å² (2.0%), but that is too few to judge. BEB on G₀W₀'s levels is off by 9.7%.", "The rates, and the cross sections away from the peak, aren't checked.", "On 23 measured first photoelectron bands of transition metals' compounds (mostly closed shells), G₀W₀ is off by a mean of 0.25 eV (2.6%) and at most 0.7 eV, which passes the limit of 5% that was set beforehand. Their deeper levels aren't checked.", "On 16 measured polarisabilities (of hydrides, halides, three metallocenes and OsO4), ωB97M-V is off by a mean of 0.31 Å³ (3.6%), which passes the limit of 6% that was set beforehand, as do its trends. It had no case like this one, so this counts as unchecked."], "vertical_ionisation_energy_eV": {"ωB97M-V": 10.12, "PBE0-D3(BJ)": 10.07, "r²SCAN-D4": 10.1, "B2GP-PLYP-D3(BJ)": 10.21, "CCSD(T)": 10.19}, "Hartree–Fock_orbitals_[binding_eV,kinetic_eV,electrons]": [[10.6, 34.3, 4, "moved to the ionisation energy"], [11.3, 57.5, 2], [14.1, 176.3, 2], [15.2, 233.9, 4], [15.3, 259.4, 4], [19.4, 56.6, 4], [19.9, 71.4, 2], [23.9, 71.6, 2], [27.2, 16.5, 2], [43.4, 78.8, 2], [93.8, 137.5, 6], [142.5, 72.2, 2], [311.5, 436.2, 2], [564.3, 794.5, 2]], "BEB_cross_section_Å²": {"12 eV": 0.517, "15 eV": 1.46, "20 eV": 2.96, "30 eV": 5.4, "50 eV": 7.73, "70 eV": 8.48, "100 eV": 8.6, "200 eV": 7.47, "500 eV": 4.88, "1000 eV": 3.13}, "its_peak": {"eV": 89, "Å²": 8.62}, "BEB_rate_coefficient_for_Maxwellian_electrons_m³_per_s": {"kT = 2 eV": {"value": 2.4e-16, "with_the_methods'_highest_and_lowest_ionisation_energies": [2.3e-16, 2.5e-16]}, "kT = 3 eV": {"value": 1.9e-15, "with_the_methods'_highest_and_lowest_ionisation_energies": [1.8e-15, 1.9e-15]}, "kT = 5 eV": {"value": 1.1e-14, "with_the_methods'_highest_and_lowest_ionisation_energies": [1.1e-14, 1.2e-14]}, "kT = 10 eV": {"value": 5.7e-14, "with_the_methods'_highest_and_lowest_ionisation_energies": [5.6e-14, 5.7e-14]}}, "on_G₀W₀'s_levels": {"G₀W₀_levels_[binding_eV,kinetic_eV,electrons,make-up]": [[10.2, 53.1, 4, "87% Cl 3p"], [10.6, 111.0, 2, "47% Cl 3p, 34% Cu 3d"], [11.6, 263.3, 4, "100% Cu 3d"], [12.0, 215.1, 4, "84% Cu 3d"], [12.1, 130.4, 2, "44% Cu 3d, 42% Cl 3p"], [17.7, 66.8, 2, "27% C 2p, 26% C 2s"], [18.2, 56.6, 4, "67% O 2p, 29% C 2p"], [21.1, 70.8, 2, "50% O 2p, 22% C 2s"], [23.3, 16.5, 2, "92% Cl 3s"], [37.3, 80.0, 2, "57% O 2s"], [80.7, 137.3, 6, "100% Cu 3p", "DFT's"], [124.5, 72.0, 2, "99% Cu 3s", "DFT's"], [284.8, 435.4, 2, "99% C 1s", "DFT's"], [527.3, 793.7, 2, "100% O 1s", "DFT's"]], "BEB_cross_section_Å²": {"12 eV": 0.418, "15 eV": 1.44, "20 eV": 2.99, "30 eV": 5.65, "50 eV": 8.26, "70 eV": 9.18, "100 eV": 9.46, "200 eV": 8.43, "500 eV": 5.6, "1000 eV": 3.61}, "its_peak": {"eV": 98, "Å²": 9.46}, "BEB_rate_coefficient_for_Maxwellian_electrons_m³_per_s": {"kT = 2 eV": 2.3e-16, "kT = 3 eV": 1.8e-15, "kT = 5 eV": 1.1e-14, "kT = 10 eV": 5.9e-14}, "agreement": "Its first level, at 10.18 eV, is within 1% of ωB97M-V's vertical ionisation energy without its spin–orbit shift. Its peak is 10% above that on Hartree–Fock's levels, and its rate at kT = 3 eV is 4% below theirs."}, "in_ωB97M-V": {"dipole_moment_D": 5.18, "mean_polarisability_Å³": 7.79}, "atoms_in_ωB97X-D3(BJ)_Å": "Cu 0.000 0.000 0.000; Cl 1.952 -0.175 0.711; C -1.709 0.153 -0.624; O -2.761 0.247 -1.008", "run_times": ["ωB97X-D3(BJ) relaxations of a neutral species, with its vibrations, and its single points in four functionals and with spin–orbit coupling, and its ions at that structure, its Hartree–Fock orbitals and its dipole in small fields, in PySCF (4 atoms): 224 s on 4 vCPUs (AMD EPYC).", "ωB97X-D3(BJ) single points of a neutral and its cation, with the neutral's Hartree–Fock orbitals and G0W0 levels, in PySCF (4 atoms): 41 s on 4 vCPUs (Intel Xeon)."]}